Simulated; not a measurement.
{"formula": "Ag2Cr2RhS6", "space_group": "C2/m", "property": "Bader charges", "method": {"name": "r²SCAN, with Bader's analysis of the density", "program": "our DFT code", "known_error": "In our tests on over 100 crystals, our DFT code's and VASP's mean charges of an element differed by 0.01 e in the median, and by about 0.3 e at most, in perchlorates, where our DFT code's match a calculation with all the electrons."}, "notes": ["A Bader charge is not an oxidation state: in a salt it's usually smaller, and in an alloy it also counts how the atoms share the space.", "Our own script averages the atoms' charges, and gives any maximum of the density on a bond between two like atoms of a non-metal or metalloid to those atoms.", "Electrons between the atoms, as in an electride, count as an atom's unless the density has a maximum there.", "The remaining notes are on the crystal's structure and ground state.", "r²SCAN can give a metal moments that are too large, or that the real one lacks, and can choose the wrong order."], "caution": "The crystal's structure or ground state is in some doubt; see the notes after the results.", "values": {"mean_charges_e": {"Ag": 0.39, "Cr": 1.41, "Rh": 0.64, "S": -0.71}, "mean_basin_volumes_Å3": {"Ag": 26.6, "Cr": 9.3, "Rh": 13.4, "S": 22.7}}, "structure": {"cell": {"a": 6.046, "b": 10.164, "c": 7.361, "beta": 101.45}, "sites": [["Ag", "4g", 0, 0.1587, 0], ["Cr", "4h", 0, 0.3487, 0.5], ["Rh", "2c", 0, 0, 0.5], ["S", "4i", 0.368, 0, 0.6929], ["S", "8j", 0.1239, 0.1685, 0.3249]], "relaxed_in": "r²SCAN", "starting_structure": "a calculated one from the Alexandria database"}, "ground_state": {"method": "r²SCAN", "program": "our DFT code", "energy_above_hull_meV_per_atom": 68, "magnetic_order": "ferromagnetic", "kind_of_order_is_decided_in_this_method": false}, "notes_on_the_results": {"notes": ["The remaining notes are on the crystal's structure and ground state.", "The magnetic order is undecided, since the lowest states are too close to rank with confidence.", "The ground state's bands, in r²SCAN, touch or overlap only slightly, and that functional can close a real gap."]}, "run_times": {"this_property": ["Our DFT code, r²SCAN single point with Bader charges (11 atoms, 432 k-points, spin-polarised): 51 s on 16 vCPUs (AMD EPYC)."]}}